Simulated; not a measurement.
{"formula": "Sr2YRuO6", "space_group": "P2_1/c", "property": "thermal expansion", "method": {"name": "the quasi-harmonic approximation to first order (Grüneisen's relation), by finite displacements in r²SCAN", "program": "The DFT code for the forces and stresses, with our own scripts for the phonons and their sums", "known_error": "In our test of r²SCAN on 31 insulators without moments, mostly simple and all bonded in three dimensions, the mean coefficient near 300 K was typically 9% from the measured one, and nine in ten were within 20%, while the seven whose axes were compared, all uniaxial, were typically 1 × 10⁻⁶/K off along an axis and 4 at worst, which a crystal that expands more may exceed."}, "notes": ["The phonons are frozen waves at 4 special wavevectors, in supercells of up to 40 atoms, with the crystal pulled and pushed by up to 0.8%.", "The modes and the stiffness are kept as at 0 K, so above 300 K a real crystal's coefficient usually rises further than these do.", "The full quasi-harmonic approximation, which lets the crystal soften as it swells and here, as a simplification, takes each frequency as a straight line in the strain, tends to overshoot in insulators.", "The listed modes are at the volume of 0 K, and their Grüneisen parameters are for pressure from all sides. A single mode's is less sure than a group's, above all at a low frequency.", "Left out are defects, melting and other changes of phase, and any anharmonicity beyond the modes' shift with strain.", "The spins are held in their order of 0 K at every temperature, so the change of volume as that order is lost, as in Invar, is left out too, as is their heat capacity.", "Heat's excitation of an ion's low-lying d or f levels isn't calculated, so where such levels are unequally filled the axes can be far off.", "A mean coefficient is over the directions, and at one temperature unless a range is named. The bulk moduli are Reuss's bound. Those at 0 and 300 K are the static lattice's at those temperatures' volumes, so they have only the softening that comes from swelling. The modes are grouped by frequency, and their Grüneisen parameters are weighted by heat capacity. Those, the thermal pressures and any compliances are at the volume of 0 K with zero-point motion, and the mean coefficient is the thermal pressure over three times the modulus there.", "Wavevectors q are in the reciprocal axes of the conventional cell.", "The remaining notes are on the crystal's structure and ground state.", "r²SCAN can choose the wrong magnetic order, or give one to a crystal that really has none."], "caution": "Some of these results are doubtful; see the notes after them.", "structure": {"cell": {"a": 5.767, "b": 5.808, "c": 9.969, "beta": 124.98}, "sites": [["Sr", "4e", 0.2585, 0.0338, 0.7508], ["Y", "2a", 0, 0, 0], ["Ru", "2d", 0.5, 0, 0.5], ["O", "4e", 0.1944, 0.0176, 0.2667], ["O", "4e", 0.2694, 0.6999, 0.0375], ["O", "4e", 0.3425, 0.2302, 0.0394]], "relaxed_in": "r²SCAN", "starting_structure": "a calculated one from the Materials Project"}, "values": {"mean_linear_expansion_at_300_K_1e-6_per_K": 8.1, "expansion_by_axis_at_300_K_1e-6_per_K": {"a": 14.5, "b": -0.5, "c": 13.5}, "principal_expansions_at_300_K_1e-6_per_K": [-0.5, 9.4, 15.3], "mean_linear_expansion_by_temperature_1e-6_per_K": {"100 K": 4.1, "200 K": 6.8, "300 K": 8.1, "400 K": 8.7, "500 K": 9.1, "700 K": 9.5, "1000 K": 9.7, "1300 K": null}, "mean_linear_expansion_from_300_to_1000_K_1e-6_per_K": 9.2, "fully_quasi_harmonic_expansion_at_300_K_1e-6_per_K": 8.4, "mean_gruneisen_parameter_at_300_K": 1.45, "mean_frequency_by_third_of_the_modes_cm-1": {"lowest": 122, "middle": 270, "highest": 524}, "gruneisen_parameter_by_third_of_the_modes": {"lowest": 1.7, "middle": 1.3, "highest": 1.3}, "part_of_mean_expansion_by_third_of_the_modes_1e-6_per_K": {"lowest": 3.7, "middle": 2.5, "highest": 1.9}, "thermal_pressure_at_300_K_MPa_per_K": 3.6, "zero_point_swelling_percent_of_volume": 0.63, "volume_at_300_K_Å3_per_atom": 13.83, "density_at_300_K_g_per_cm3": 5.54, "static_bulk_modulus_GPa": 150, "bulk_modulus_at_0_K_GPa": 147, "bulk_modulus_at_300_K_GPa": 144, "heat_capacity_at_constant_pressure_at_300_K_J_per_K_mol_atoms": 20.6, "specific_heat_at_300_K_J_per_g_K": 0.446, "calculated_wavevectors": [{"at": "q = (0, 0, 1/2)", "percent_of_zone": 25.0, "modes_as_cm-1_and_gruneisen_parameter": [[61, 1.1], [61, 1.1], [64, 1.3], [64, 1.3], [106, 2.0], [106, 2.0], [109, 2.3], [109, 2.3], [117, 1.7], [117, 1.7], [120, 2.1], [120, 2.1], [128, 2.1], [128, 2.1], [143, 2.2], [143, 2.2], [157, 2.0], [157, 2.0], [171, 1.43], [171, 1.43], [177, 1.98], [177, 1.98], [215, 1.16], [215, 1.16], [230, 1.95], [230, 1.95], [231, 1.59], [231, 1.59], [248, 1.59], [248, 1.59], [273, 0.93], [273, 0.93], [283, 0.94], [283, 0.94], [313, 1.42], [313, 1.42], [343, 0.85], [343, 0.85], [358, 1.06], [358, 1.06], [383, 0.52], [383, 0.52], [397, 0.8], [397, 0.8], [408, 0.9], [408, 0.9], [426, 0.83], [426, 0.83], [518, 1.98], [518, 1.98], [534, 1.94], [534, 1.94], [552, 2.05], [552, 2.05], [558, 2.02], [558, 2.02], [700, 1.37], [700, 1.37], [745, 1.26], [745, 1.26]]}, {"at": "q = (0, 1/2, 1/2)", "percent_of_zone": 25.0, "modes_as_cm-1_and_gruneisen_parameter": [[72, -0.2], [72, -0.2], [87, 2.2], [87, 2.2], [90, 1.7], [90, 1.7], [102, 1.7], [102, 1.7], [105, 1.9], [105, 1.9], [121, 2.0], [121, 2.0], [153, 1.8], [153, 1.8], [165, 2.3], [165, 2.3], [176, 2.48], [176, 2.48], [177, 1.78], [177, 1.78], [201, 1.37], [201, 1.37], [205, 1.55], [205, 1.55], [219, 1.27], [219, 1.27], [233, 1.15], [233, 1.15], [248, 1.98], [248, 1.98], [269, 0.85], [269, 0.85], [299, 0.76], [299, 0.76], [320, 1.38], [320, 1.38], [354, 0.75], [354, 0.75], [367, 0.52], [367, 0.52], [372, 0.99], [372, 0.99], [380, 0.8], [380, 0.8], [417, 0.77], [417, 0.77], [425, 0.73], [425, 0.73], [542, 2.14], [542, 2.14], [545, 2.12], [545, 2.12], [551, 1.98], [551, 1.98], [556, 1.95], [556, 1.95], [728, 1.3], [728, 1.3], [736, 1.28], [736, 1.28]]}, {"at": "q = (1/2, 0, 0)", "percent_of_zone": 25.0, "modes_as_cm-1_and_gruneisen_parameter": [[65, -1.5], [76, 0.2], [81, 1.8], [89, 0.7], [93, 2.3], [94, 1.7], [101, 2.6], [103, 1.3], [108, 2.0], [111, 2.2], [112, 2.5], [120, 1.9], [140, 2.4], [146, 2.4], [152, 1.3], [159, 1.2], [162, 2.2], [176, 2.37], [179, 1.27], [186, 2.48], [195, 2.15], [202, 1.51], [203, 1.36], [209, 1.54], [216, 1.21], [217, 1.57], [235, 1.03], [236, 1.3], [251, 0.92], [253, 0.77], [255, 2.06], [255, 1.91], [302, 0.85], [303, 0.69], [320, 1.35], [329, 1.42], [346, 0.49], [347, 0.53], [359, 0.35], [367, 1.07], [368, 0.52], [371, 0.79], [375, 0.71], [377, 1.0], [425, 0.87], [427, 0.89], [435, 0.87], [438, 0.85], [536, 2.11], [540, 2.12], [543, 1.98], [547, 1.97], [547, 2.14], [549, 2.1], [555, 1.99], [558, 1.94], [728, 1.29], [730, 1.3], [735, 1.29], [736, 1.28]]}, {"at": "q = (1/2, 1/2, 0)", "percent_of_zone": 25.0, "modes_as_cm-1_and_gruneisen_parameter": [[80, 0.4], [80, 0.4], [83, 1.2], [83, 1.2], [95, 2.0], [95, 2.0], [98, 2.2], [98, 2.2], [107, 2.0], [107, 2.0], [114, 1.0], [114, 1.0], [144, 0.7], [144, 0.7], [146, 0.9], [146, 0.9], [174, 2.13], [174, 2.13], [176, 1.59], [176, 1.59], [187, 1.36], [187, 1.36], [216, 1.64], [216, 1.64], [228, 1.75], [228, 1.75], [229, 1.9], [229, 1.9], [245, 1.9], [245, 1.9], [287, 0.95], [287, 0.95], [305, 0.84], [305, 0.84], [320, 1.33], [320, 1.33], [332, 0.94], [332, 0.94], [363, 0.81], [363, 0.81], [367, 0.79], [367, 0.79], [382, 0.8], [382, 0.8], [424, 0.99], [424, 0.99], [437, 0.99], [437, 0.99], [529, 1.9], [529, 1.9], [538, 1.84], [538, 1.84], [555, 2.07], [555, 2.07], [560, 1.97], [560, 1.97], [707, 1.34], [707, 1.34], [728, 1.29], [728, 1.29]]}]}, "ground_state": {"method": "r²SCAN", "program": "dft", "energy_above_hull_meV_per_atom": 0, "magnetic_order": "antiferromagnetic"}, "notes_on_the_results": {"notes": ["As a check, a set that samples the zone more coarsely (one special wavevector, in a supercell of 40 atoms) gives a mean coefficient of 7.7 × 10⁻⁶/K and a mean Grüneisen parameter of 1.38, both at 300 K. In one direction the two sets' coefficients differ by up to 3.6 × 10⁻⁶/K. Both sets were chosen by the learned potential PET-OMat, which gives 11.5 × 10⁻⁶/K for the mean coefficient at 300 K, on a structure that the potential relaxed and DFT didn't.", "By 1300 K its length in one direction has changed by over 1.7%, beyond which this first-order theory isn't trusted. At face value, and if the crystal stays solid, its mean coefficient is 9.7 × 10⁻⁶/K at 1300 K, which isn't counted as a result.", "In the coarser set of wavevectors, the Grüneisen parameters of the groups of modes differ by up to 0.26, and their mean frequencies by up to 1%.", "Modes with a negative Grüneisen parameter cancel under 1% of what the rest adds to the mean coefficient. In the coarser set that share is 0%.", "In so low a symmetry the expansion's principal directions needn't be the cell's axes. That of the lowest coefficient lies at 90° to a, 0° to b and 90° to c, and that of the highest at 22° to a, 90° to b and 33° to c. At the rate that holds at 300 K, β changes by +0.27° for each 1000 K.", "In DFT the crystal has no imaginary mode at the wavevectors that were calculated for these numbers, near the volume that zero-point motion gives it. It is stable throughout the zone in the learned potential PET-OMat, on a structure that the potential relaxed and DFT didn't.", "A separate calculation of its harmonic spectrum, by frozen waves, found no imaginary mode at its own wavevectors.", "The remaining notes are on the crystal's structure and ground state.", "Without a U, the gap in r²SCAN of a compound with moments on an open d shell can be several times too narrow.", "The ground state leaves out spin–orbit coupling, which is strong on Ru, and can change or remove the moments, and with them the order and any gap."]}, "run_times": {"this_property": ["The learned potential PET-OMat, relaxation, and quasi-harmonic phonons in supercells (20-atom unit cell): 2.2 min on 16 vCPUs (AMD EPYC).", "r²SCAN single point, 536 runs (spin-polarised): from 10 s (20 atoms, 90 k-points) to 3.0 min (40 atoms, 48 k-points) on 16 vCPUs, summing to 14 h.", "Together these used 220 vCPU-hours."]}}